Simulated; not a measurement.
{"title": "S (adatom) + Si (top layer) → S (top layer) + Si (adatom), on Si(001)-2×1, strained by −1.5% in its plane, with its path", "sort": "an adatom's exchange into the top layer", "process": "epitaxy on Si from the vapour, or its doping, pretreatment or contamination", "equation": "S (adatom) + Si (top layer) → S (top layer) + Si (adatom)", "surface": "Si(001)-2×1, strained by −1.5% in its plane: rows of dimers, eight to a cell. It is clean. Before the step it holds one adatom, in the lowest place that was found outside the top layer. The displaced atom ends wherever the lowest path that was found leaves it, which needn't be its own lowest place.", "series": [{"series": "an adatom's exchange into the top layer, as the dopant changes (crystal: Si; face: (001)-2×1; cover: none; strain: strained by −1.5% in its plane)", "what_changes": "the dopant", "here": "S"}, {"series": "an adatom's exchange into the top layer, as the strain changes (dopant: S; crystal: Si; face: (001)-2×1; cover: none)", "what_changes": "the strain", "here": "strained by −1.5% in its plane"}], "method": {"slab": "The slab has 7 atomic layers, and was built, before its strain, at the bulk's r²SCAN+rVV10 lattice constants. Its lowest two layers are held, as is the underside's ending of H. The top's reconstruction and cover were chosen, and weren't tested against others. For this record DFT relaxed all but the 64 held atoms of the slab's 145 (Si₁₁₂H₃₂S), in a periodic cell of 15.14 by 15.14 Å at 90° (2.29 nm²) that is 25 Å high.", "dft": "Plane-wave PAW DFT in our DFT code, with a cutoff of 510 eV (around which the plane waves fade out), the single k-point (0.25, 0.25), Gaussian smearing of 0.02 eV and a dipole correction. Structures were converged on r²SCAN+rVV10's own forces, to 0.03 eV/Å unless a doubt says otherwise, by our optimiser, in which a learned potential only chooses the next point. Each energy is then a single point with a search for lower electronic states, magnetic ones included. The values in HSE06-D3(BJ), rev-vdW-DF2 and RPBE are such single points on r²SCAN+rVV10's structures, and not those methods' own minima or saddles. RPBE has no dispersion term, so can put a state that dispersion binds, as it does a large adsorbed molecule, far too high.", "search": "Paths were searched with the potential PET-MAD (PET-MAD-S 1.6, learned from r²SCAN without spin), with D3(BJ) added. It relaxed 32 chains of images to 8 given ends, and found 30 paths, repeats included. 4 of the lowest paths were then tried in DFT. The record gives one that runs downhill from the gas if there is one, and otherwise the lowest, preferring those without side reactions. Each saddle has a negative curvature in DFT, and was followed down on both sides. A lower path, or another reaction altogether, may exist.", "zero_point_terms": "They are harmonic, from the vibrations of 8 atoms at and around the reacting bonds, with all the others held. Each is for r²SCAN+rVV10's own states, and needn't suit a method whose value is between others.", "warnings": "The optimiser's points go through the program's interface for dynamics, which can warn of a trajectory's energy whenever the search jumps to an unrelated structure. A real change of electronic state at a given structure shows against its single point, and is then listed as a doubt."}, "known_errors": ["This sort of step hasn't been checked against measurements. Where 17 of our saddles' energies from the gas were set against experiments, mostly for small molecules on silicon and metals, r²SCAN+rVV10 was off by 0.38 eV on average (70% of their mean size), and too low in 16. On the same structures the error was 0.30 eV (55%) in rev-vdW-DF2, 0.28 eV (51%) in RPBE.", "In 94 random steps of this kind, a second search with two to four times the tries found a path more than 0.1 eV lower, or one with no barrier, in 6, where barriers averaged 1.0 eV. Six slower ones hadn't ended, and neither search can find a mechanism that wasn't among its routes.", "On our structures, mostly of non-metals, VASP's single points repeated 133 of r²SCAN+rVV10's barriers to 0.008 eV on average (1% of their mean size), and 159 reaction energies to 0.012 eV (1%). A finer k-mesh moved such values by under 0.01 eV on average (under 1%), and by 0.17 eV at most.", "Energies are electronic ones, extrapolated to no smearing, with no zero-point, thermal or entropy terms and no spin–orbit coupling. They hold for this slab and coverage, and the slab's size wasn't varied for this case."], "doubts": ["Some of these results are doubtful; see the notes after them."], "reacting_bonds": {"site_and_mechanism": "the S adatom takes a top Si atom's place, and pushes it out onto the surface"}, "outcome": "7 saddles were found on the path.", "values": [{"quantity": "barrier", "definition": "The energy of saddle 4 less that of the surface before the step. It's the path's largest rise from a minimum to a later saddle. In HSE06-D3(BJ), rev-vdW-DF2 and RPBE, another of the path's saddles or minima gives a larger value, which is the one given.", "eV": {"r²SCAN+rVV10": 1.59, "HSE06-D3(BJ)": 1.65, "rev-vdW-DF2": 1.66, "RPBE": 1.71}, "agreement": "The slab's 3 methods with dispersion span 0.07 eV, or 4% of r²SCAN+rVV10's value.", "zero_point_term_to_add_eV": {"r²SCAN+rVV10": -0.04}}, {"quantity": "reverse barrier", "definition": "The energy of saddle 4 less that of the path's end. It's the largest such rise on the way back from the path's end. In HSE06-D3(BJ), rev-vdW-DF2 and RPBE, another of the path's saddles or minima gives a larger value, which is the one given.", "eV": {"r²SCAN+rVV10": 0.68, "HSE06-D3(BJ)": 0.64, "rev-vdW-DF2": 0.99, "RPBE": 0.95}, "agreement": "The slab's 3 methods with dispersion span 0.35 eV, or 51% of r²SCAN+rVV10's value.", "zero_point_term_to_add_eV": {"r²SCAN+rVV10": 0.0}}, {"quantity": "reaction energy", "definition": "The energy of the path's end less that of the surface before the step. It's negative where the step releases energy. The product is the minimum in which this path ends, and may not be the lowest.", "eV": {"r²SCAN+rVV10": 0.91, "HSE06-D3(BJ)": 1.01, "rev-vdW-DF2": 0.66, "RPBE": 0.76}, "agreement": "The slab's 3 methods with dispersion agree on the sign, and span 0.35 eV, or 38% of r²SCAN+rVV10's value. RPBE, without dispersion, has the same sign as r²SCAN+rVV10.", "zero_point_term_to_add_eV": {"r²SCAN+rVV10": -0.04}}, {"quantity": "reaction energy to the lowest product found", "definition": "The same equation's energy, to the lowest product of a separate search over sites and conformers, which a learned potential proposed and DFT relaxed. No path to that product was calculated. This case's series take this value. In it Si11 is bonded to Si6, Si10 and Si22; S145 is bonded to Si27, Si23 and Si12.", "eV": {"r²SCAN+rVV10": 0.6, "HSE06-D3(BJ)": 0.62, "rev-vdW-DF2": 0.4, "RPBE": 0.58}, "agreement": "The slab's 3 methods with dispersion agree on the sign, and span 0.22 eV, or 37% of r²SCAN+rVV10's value. RPBE, without dispersion, has the same sign as r²SCAN+rVV10."}], "rate_constants": {"about": "log₁₀ of rates in s⁻¹ over one saddle at one site, by harmonic transition-state theory. Each takes its method's energies, and r²SCAN+rVV10's quantum vibrations of the atoms that the zero-point terms cover, with those under 50 cm⁻¹ raised to that. The spread is that of the methods with dispersion. It isn't the whole error, since tunnelling, other paths, anharmonic motion and the other atoms' entropy are left out. None is given where a barrier is too low for the theory, or from a molecule that the method binds by under 3kT. They haven't been checked against measurements, and aren't rates of growth or etching.", "tables": [{"of": "From the surface before the step over saddle 4. In HSE06-D3(BJ), rev-vdW-DF2 and RPBE another saddle or minimum gives a larger rise, so there the step is probably slower.", "rates": [{"celsius": 400, "log10_per_second": {"r²SCAN+rVV10": 1.3, "HSE06-D3(BJ)": 1.6, "rev-vdW-DF2": 3.3, "RPBE": 2.2}, "spread_in_decades": 2.0}, {"celsius": 600, "log10_per_second": {"r²SCAN+rVV10": 4.1, "HSE06-D3(BJ)": 4.2, "rev-vdW-DF2": 5.6, "RPBE": 4.7}, "spread_in_decades": 1.5}, {"celsius": 800, "log10_per_second": {"r²SCAN+rVV10": 5.8, "HSE06-D3(BJ)": 5.9, "rev-vdW-DF2": 7.0, "RPBE": 6.3}, "spread_in_decades": 1.2}, {"celsius": 1000, "log10_per_second": {"r²SCAN+rVV10": 6.9, "HSE06-D3(BJ)": 7.1, "rev-vdW-DF2": 8.0, "RPBE": 7.4}, "spread_in_decades": 1.1}]}, {"of": "Backwards from the path's end over saddle 4. In HSE06-D3(BJ), rev-vdW-DF2 and RPBE another saddle or minimum gives a larger rise, so there the step is probably slower.", "rates": [{"celsius": 400, "log10_per_second": {"r²SCAN+rVV10": 7.2, "HSE06-D3(BJ)": 8.2, "rev-vdW-DF2": 7.3, "RPBE": 7.0}, "spread_in_decades": 1.0}, {"celsius": 600, "log10_per_second": {"r²SCAN+rVV10": 8.4, "HSE06-D3(BJ)": 9.2, "rev-vdW-DF2": 8.5, "RPBE": 8.2}, "spread_in_decades": 0.8}, {"celsius": 800, "log10_per_second": {"r²SCAN+rVV10": 9.1, "HSE06-D3(BJ)": 9.7, "rev-vdW-DF2": 9.2, "RPBE": 9.0}, "spread_in_decades": 0.6}, {"celsius": 1000, "log10_per_second": {"r²SCAN+rVV10": 9.6, "HSE06-D3(BJ)": 10.2, "rev-vdW-DF2": 9.7, "RPBE": 9.5}, "spread_in_decades": 0.6}]}]}, "notes": ["HSE06-D3(BJ)'s values are less sure, since the program warned of the surface before the step, saddle 1, saddle 2, saddle 3, saddle 4, saddle 5, saddle 6, saddle 7 and the path's end (dispersion reference change)."], "states": {"about": "All of these are r²SCAN+rVV10's, unless a key names another method. An atom's number is its place in the cell, and a bonded neighbour is any atom within about 1.3 times the sum of the covalent radii, which at a saddle can be a mere contact. Energies count from the surface before the step, with any arriving gas far away. An imaginary wavenumber is from DFT's curvature along a direction that the optimiser's model gave, so its size is a lower limit. Bader's charges are left out where their basins were doubtful, and on a slab with covalent bonds between like atoms, where their signs can mislead. Löwdin's are on another scale, and are too positive by the electrons that their orbitals miss, as their mean shows. Atoms' moments are Hirshfeld's. A slab's gap and edges are those of the whole thin slab at its k-points, surface states and underside included, so they aren't the material's own. Those points omit Γ, so they can overstate even the slab's gap, and serve only to compare states. The dipole is the whole cell's, and is positive where its positive end is on top.", "in_order": [{"state": "the surface before the step", "is": "a minimum", "energy_eV": 0.0, "bonded_neighbours_Å": {"Si11": "S145 2.19, Si12 2.31, Si23 2.33, Si27 2.33", "S145": "Si12 2.15, Si11 2.19"}, "loewdin_charges_e": {"Si11": 0.23, "S145": -0.22, "mean of all atoms": 0.04}, "gap_eV": {"r²SCAN+rVV10": 0.76, "HSE06-D3(BJ)": 1.15}, "band_edges_from_the_vacuum_eV": {"r²SCAN+rVV10": {"highest_filled": -5.42, "lowest_empty": -4.66}, "HSE06-D3(BJ)": {"highest_filled": -5.61, "lowest_empty": -4.46}}, "dipole_e_Å": -0.34}, {"state": "the path's start", "is": "a minimum", "energy_eV": 0.0}, {"state": "saddle 1", "is": "a saddle", "energy_eV": 0.22, "imaginary_wavenumber_per_cm": 201, "bonded_neighbours_Å": {"Si11": "S145 2.17, Si12 2.31, Si27 2.32, Si23 2.32", "S145": "Si12 2.16, Si11 2.17"}, "loewdin_charges_e": {"Si11": 0.23, "S145": -0.22, "mean of all atoms": 0.04}, "moments_muB": {"cell": 0.0, "Si16": 0.35, "Si15": -0.32}, "gap_eV": {"r²SCAN+rVV10": 0.52, "HSE06-D3(BJ)": 0.84}, "dipole_e_Å": -0.31}, {"state": "intermediate 1", "is": "a minimum", "energy_eV": 0.09}, {"state": "saddle 2", "is": "a saddle", "energy_eV": 1.58, "imaginary_wavenumber_per_cm": 35, "bonded_neighbours_Å": {"Si11": "S145 2.05, Si23 2.33, Si27 2.38, Si12 2.40", "S145": "Si11 2.05"}, "loewdin_charges_e": {"Si11": 0.34, "S145": -0.31, "mean of all atoms": 0.04}, "moments_muB": {"cell": 0.0, "Si12": -0.53, "Si16": 0.46, "Si15": -0.45, "S145": 0.43}, "gap_eV": {"r²SCAN+rVV10": 0.48, "HSE06-D3(BJ)": 0.85}, "dipole_e_Å": -0.39, "other_bonds_since_the_reactants": "Si12–S145 parted"}, {"state": "intermediate 2", "is": "a minimum", "energy_eV": 1.12, "other_bonds_since_the_reactants": "Si27–S145 formed, and Si12–S145 parted"}, {"state": "saddle 3", "is": "a saddle", "energy_eV": 1.14, "imaginary_wavenumber_per_cm": 163, "bonded_neighbours_Å": {"Si11": "S145 2.11, Si23 2.32, Si12 2.34, Si27 2.71", "S145": "Si11 2.11, Si27 2.20"}, "loewdin_charges_e": {"Si11": 0.43, "S145": -0.22, "mean of all atoms": 0.04}, "moments_muB": {"cell": 0.0, "Si16": 0.34, "Si15": -0.33}, "gap_eV": {"r²SCAN+rVV10": 0.47, "HSE06-D3(BJ)": 0.78}, "dipole_e_Å": -0.34, "other_bonds_since_the_reactants": "Si27–S145 formed, and Si12–S145 parted"}, {"state": "intermediate 3", "is": "a minimum", "energy_eV": 1.0, "other_bonds_since_the_reactants": "Si27–S145 formed, and Si12–S145 parted"}, {"state": "saddle 4", "is": "a saddle", "energy_eV": 1.59, "imaginary_wavenumber_per_cm": 93, "bonded_neighbours_Å": {"Si11": "S145 2.19, Si12 2.27, Si23 2.46, Si24 2.67", "S145": "Si11 2.19, Si27 2.23, Si23 2.56"}, "loewdin_charges_e": {"Si11": 0.28, "S145": -0.14, "mean of all atoms": 0.04}, "gap_eV": {"r²SCAN+rVV10": 0.65, "HSE06-D3(BJ)": 1.01}, "dipole_e_Å": -0.29, "other_bonds_since_the_reactants": "Si11–Si24, Si23–S145 and Si27–S145 formed, and Si11–Si27 and Si12–S145 parted"}, {"state": "intermediate 4", "is": "a minimum", "energy_eV": 1.46, "other_bonds_since_the_reactants": "Si11–Si24, Si23–S145 and Si27–S145 formed, and Si11–Si23, Si11–Si27 and Si12–S145 parted"}, {"state": "saddle 5", "is": "a saddle", "energy_eV": 1.58, "imaginary_wavenumber_per_cm": 110, "bonded_neighbours_Å": {"Si11": "Si12 2.26, Si24 2.50, Si8 2.51, S145 2.76", "S145": "Si23 2.24, Si27 2.28, Si11 2.76"}, "loewdin_charges_e": {"Si11": 0.26, "S145": -0.2, "mean of all atoms": 0.04}, "gap_eV": {"r²SCAN+rVV10": 0.62, "HSE06-D3(BJ)": 0.96}, "dipole_e_Å": -0.28, "other_bonds_since_the_reactants": "Si8–Si11, Si11–Si24, Si23–S145 and Si27–S145 formed, and Si11–Si23, Si11–Si27 and Si12–S145 parted"}, {"state": "intermediate 5", "is": "a minimum", "energy_eV": 1.27, "other_bonds_since_the_reactants": "Si8–Si11, Si11–Si24, Si23–S145 and Si27–S145 formed, and Si11–Si23, Si11–Si27, Si11–S145 and Si12–S145 parted"}, {"state": "saddle 6", "is": "a saddle", "energy_eV": 1.32, "imaginary_wavenumber_per_cm": 89, "bonded_neighbours_Å": {"Si11": "Si8 2.28, Si12 2.30, Si24 2.59, Si7 2.91", "S145": "Si27 2.18, Si23 2.20"}, "loewdin_charges_e": {"Si11": 0.22, "S145": -0.29, "mean of all atoms": 0.04}, "gap_eV": {"r²SCAN+rVV10": 0.68, "HSE06-D3(BJ)": 1.02}, "dipole_e_Å": -0.28, "other_bonds_since_the_reactants": "Si7–Si11, Si8–Si11, Si11–Si24, Si23–S145 and Si27–S145 formed, and Si11–Si23, Si11–Si27, Si11–S145 and Si12–S145 parted"}, {"state": "intermediate 6", "is": "a minimum", "energy_eV": 1.17, "other_bonds_since_the_reactants": "Si7–Si11, Si8–Si11, Si11–Si24, Si23–S145 and Si27–S145 formed, and Si11–Si23, Si11–Si27, Si11–S145 and Si12–S145 parted"}, {"state": "saddle 7", "is": "a saddle", "energy_eV": 1.22, "imaginary_wavenumber_per_cm": 105, "bonded_neighbours_Å": {"Si11": "Si8 2.27, Si7 2.33, Si12 2.62", "S145": "Si23 2.20, Si27 2.21"}, "loewdin_charges_e": {"Si11": 0.17, "S145": -0.24, "mean of all atoms": 0.04}, "gap_eV": {"r²SCAN+rVV10": 0.58, "HSE06-D3(BJ)": 0.93}, "dipole_e_Å": -0.26, "other_bonds_since_the_reactants": "Si7–Si11, Si8–Si11, Si23–S145 and Si27–S145 formed, and Si11–Si23, Si11–Si27, Si11–S145 and Si12–S145 parted"}, {"state": "the path's end", "is": "a minimum", "energy_eV": 0.91, "bonded_neighbours_Å": {"Si11": "Si8 2.29, Si7 2.35, Si12 2.79", "S145": "Si23 2.26, Si27 2.29, Si12 2.40"}, "loewdin_charges_e": {"Si11": 0.15, "S145": -0.1, "mean of all atoms": 0.04}, "gap_eV": {"r²SCAN+rVV10": 0.41, "HSE06-D3(BJ)": 0.73}, "dipole_e_Å": -0.25, "other_bonds_since_the_reactants": "Si7–Si11, Si8–Si11, Si23–S145 and Si27–S145 formed, and Si11–Si23, Si11–Si27 and Si11–S145 parted"}]}, "structures": {"about": "Positions in Å of the reacting groups and the atoms that hold them, with the vacuum along +z. The slab is periodic in its plane, so two bonded atoms may be printed a cell apart. The minima and saddles are r²SCAN+rVV10's.", "the path's start": "Si7 8.08 3.77 15.43; Si8 10.29 3.73 14.67; Si11 8.22 7.57 14.91; Si12 10.53 7.57 14.91; Si23 7.67 5.54 13.90; Si24 11.28 5.65 13.85; Si27 7.67 9.60 13.90; S145 9.41 7.57 16.74", "saddle 1": "Si7 8.10 3.78 15.44; Si8 10.30 3.72 14.66; Si11 8.29 7.52 14.94; Si12 10.60 7.57 14.93; Si23 7.68 5.54 13.90; Si24 11.29 5.64 13.85; Si27 7.65 9.48 13.87; S145 9.46 7.54 16.77", "saddle 2": "Si7 8.11 3.81 15.38; Si8 10.31 3.75 14.63; Si11 8.20 7.49 15.05; Si12 10.60 7.55 15.10; Si23 7.67 5.57 13.85; Si24 11.26 5.70 13.83; Si27 7.64 9.48 13.86; S145 6.91 8.28 16.45", "saddle 3": "Si7 8.18 3.90 15.39; Si8 10.38 3.76 14.59; Si11 8.68 7.41 14.86; Si12 10.94 7.45 15.45; Si23 7.76 5.59 13.75; Si24 11.29 5.75 13.82; Si27 7.50 9.68 13.98; S145 7.17 8.52 15.83", "saddle 4": "Si7 8.10 3.70 15.40; Si8 10.31 3.83 14.63; Si11 9.33 6.82 15.28; Si12 11.44 7.64 15.42; Si23 7.75 5.50 13.92; Si24 11.36 5.78 13.89; Si27 7.63 9.63 13.83; S145 7.37 7.77 15.03", "saddle 5": "Si7 7.96 3.84 15.32; Si8 10.28 3.98 14.92; Si11 10.26 6.30 15.88; Si12 12.01 7.54 15.17; Si23 7.62 5.64 13.80; Si24 11.25 5.74 13.66; Si27 7.73 9.35 13.91; S145 7.85 7.42 15.12", "saddle 6": "Si7 8.23 4.06 15.36; Si8 10.61 3.74 14.83; Si11 10.56 5.60 16.16; Si12 11.71 7.39 15.29; Si23 7.64 5.80 13.83; Si24 11.27 5.69 13.67; Si27 7.62 9.40 13.86; S145 7.56 7.60 15.09", "saddle 7": "Si7 8.24 4.01 15.16; Si8 10.84 3.74 14.96; Si11 9.83 5.17 16.40; Si12 11.09 7.28 15.50; Si23 7.66 5.84 13.79; Si24 11.32 5.68 13.77; Si27 7.66 9.46 13.83; S145 7.86 7.63 15.05", "the path's end": "Si7 8.17 3.97 15.23; Si8 10.76 3.77 15.01; Si11 9.74 5.04 16.62; Si12 10.47 7.42 15.38; Si23 7.66 5.74 13.76; Si24 11.22 5.72 13.81; Si27 7.72 9.51 13.80; S145 8.12 7.58 14.97"}, "notes_on_the_results": {"doubts": ["In at least one state a bare dimer is flat, with opposed spins, where the clean face's are buckled. ", "The program warned of the lowest product in HSE06-D3(BJ) (dispersion reference change)."]}, "run_times": ["relaxations with the learned potential PET-MAD and D3(BJ), 5 runs (145 atoms): 94 to 149 s each on 8 vCPUs (AMD EPYC, Intel Xeon).", "r²SCAN+rVV10 relaxation in our DFT code, with the learned potential PET-MAD choosing the steps, 8 runs (145 atoms): 60 to 350 s each on 16 vCPUs (AMD EPYC, Intel Xeon).", "r²SCAN+rVV10 single point in our DFT code, with a search for lower electronic states, 38 runs (145 atoms): 122 to 807 s each on 16 vCPUs (AMD EPYC, Intel Xeon).", "search for the step's paths with the learned potential PET-MAD and D3(BJ) (145 atoms): 8,792 s on 16 vCPUs (AMD EPYC).", "r²SCAN+rVV10 search for saddles and their ends in our DFT code, with the learned potential PET-MAD choosing the steps, 2 runs (145 atoms): 4,533 to 34,992 s each on 16 vCPUs (AMD EPYC, Intel Xeon).", "rev-vdW-DF2 single point in our DFT code, with a search for lower electronic states, 2 runs (145 atoms): 75 to 132 s each on 16 vCPUs (AMD EPYC, Intel Xeon).", "RPBE single point in our DFT code, with a search for lower electronic states, 2 runs (145 atoms): 57 to 65 s each on 16 vCPUs (Intel Xeon).", "HSE06-D3(BJ) single point in our DFT code, with a search for lower electronic states (145 atoms): 758 s on 16 vCPUs (Intel Xeon).", "rev-vdW-DF2 single points on 8 structures in our DFT code, with a search for lower electronic states (145 atoms): 2,793 s on 16 vCPUs (Intel Xeon).", "RPBE single points on 8 structures in our DFT code, with a search for lower electronic states (145 atoms): 862 s on 16 vCPUs (AMD EPYC).", "HSE06-D3(BJ) single points on 8 structures in our DFT code, with a search for lower electronic states (145 atoms): 13,977 s on 16 vCPUs (Intel Xeon).", "r²SCAN+rVV10 force constants by finite differences in our DFT code, 9 runs (145 atoms): 490 to 3,915 s each on 16 vCPUs (AMD EPYC, Intel Xeon).", "HSE06-D3(BJ) single point in our DFT code, with a search for lower electronic states (145 atoms): 23 s on one H100."]}